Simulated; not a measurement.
{"property": "adsorption energy beyond DFT", "adsorbate": "SiMe3(NMe2)", "adsorbate_name": "(dimethylamino)trimethylsilane", "adsorbate_formula": "C5H15NSi", "surface": "α-cristobalite SiO₂(101) with 4.9 single silanols per nm²", "series": ["Adsorption of trimethylsilyl compounds, Me3SiX, on α-cristobalite SiO₂(101) with 4.9 single silanols per nm², changing the group X", "Adsorption of SiMe3(NMe2) on hydroxylated crystalline oxides, changing the oxide", "Adsorption of SiMe3(NMe2) on hydroxylated SiO₂, changing its form and face", "Adsorption of SiMe3(NMe2) on the metals, nitrides and oxides that meet in selective deposition, changing the surface", "Adsorption of SiMe3(NMe2) on α-cristobalite SiO₂(101), changing how the surface is ended"], "definition": "The energy of the slab with one adsorbate, less those of the relaxed clean slab and the free adsorbate, so that a negative one means binding. It has no zero-point, thermal or spin–orbit term.", "slab": "The slab was cut from the bulk crystal, with two sheets of tetrahedra. Its lowest layers are held at the bulk's places, and their cut bonds are capped with H. Its top was annealed with the learned potential PET-MAD-S 1.6, and r²SCAN+rVV10 then chose among several forms. Its cell has 64 O, 32 Si and 16 H, and one adsorbate on one side, which is 0.61 per nm².", "structures": "A value beyond DFT is from single points on r²SCAN+rVV10's lattice and structures, and not at its own minimum. The structure with the adsorbate is the lowest found in which it stays whole, from poses that learned potentials proposed. No atom of it is within bonding distance of the surface. It accepts 1 hydrogen bond.", "methods": {"RPA": "Exact exchange and the RPA's correlation on PBEsol's orbitals, with PAW, cutoffs of 570 eV for the orbitals and 200 eV for the response, and the DFT code's own corrections for that cutoff and for the mesh. It takes the whole slab, without spin, in a cell 24 Å high, with the Γ point, and the free adsorbate in a box. rSE adds renormalised single excitations.", "CCSD(T)-corrected": "The slab's value in RPA+rSE, plus CCSD(T)'s less RPA+rSE's on the slab's atoms that lie round the adsorbate, which are cut alike from the clean slab. With H on their 14 cut bonds they make a cluster of 3 separate pieces, H14O7Si6 and 2 × H2O. CCSD(T) is MP2, extrapolated from triple- and quadruple-zeta sets with half of the counterpoise correction, plus its difference from MP2 in the smaller set, with frozen cores, frozen natural orbitals and a tolerance of 1 meV. The sets are correlation-consistent, with diffuse functions on N and O. The cluster's RPA is extrapolated like its MP2, and its functionals take the larger set.", "the functionals": "Plane-wave PAW DFT, with a dipole correction and Gaussian smearing of 0.01 eV, extrapolated to none. r²SCAN+rVV10 relaxed the slabs at a cutoff of 570 eV with the Γ point. rev-vdW-DF2, RPBE-D3, HSE06-D3 and ωB97M-V are self-consistent single points on those structures, at 510 eV (570 for ωB97M-V). D3 is the dftd3 library's, with zero damping for RPBE and Becke–Johnson damping for HSE06. The free adsorbate is in a box, at Γ, relaxed from a conformer that the learned potential OrbMol chose. The DFT code's cutoffs are the middle of a smooth edge, and its single points have its search for lower electronic states. The slab's runs have no spin, and that with the adsorbate was tested for a magnetic state."}, "known_errors": {"beyond DFT": "This sort of face and adsorbate is unchecked against measurements. Against 14 measured energies of small molecules on hydroxylated silica, CCSD(T)-corrected erred by 0.43 eV (79%) on average, nearly all by binding too strongly, which missed our marks; r²SCAN+rVV10 erred by 0.51 eV (95%) in the same cases. All but one set a powder against the best site of one patch of glass, which is a hollow or a strained Si. In tests of convergence alone, a finer mesh or a higher response cutoff moved the RPA by 0.01 eV (1%) on average. A larger cluster moved the corrected value by 0.01 eV (1%). It also keeps the difference between RPA+rSE in plane waves and in Gaussians, which was 0.02 eV (2%) on average and 0.09 eV at most.", "the functionals": "Against 14 measured energies of small molecules on hydroxylated silica, r²SCAN+rVV10 failed our check. It missed them by 0.51 eV on average (95% of their mean), mostly binding too strongly, and changes between like cases by 0.30 eV (326%). The other methods' errors in the energies were 83% in rev-vdW-DF2, 78% in RPBE-D3, 101% in HSE06-D3 and 93% in ωB97M-V. All but one of those cases set a powder against the best site of a small patch of glass, which has deep hollows and strained Si. They leave out additions across a Si–O bond, by a rule made after the first results. On quartz, the one crystal, r²SCAN+rVV10's error was 5%. None of those adsorbates had Si. In 76 adsorptions of molecules on silicon and, less often, its oxide and nitride, mostly weak ones, the mean differences from our values corrected to CCSD(T) were 8% (0.05 eV) for r²SCAN+rVV10, 10% for rev-vdW-DF2, 12% for ωB97M-V, 15% for RPBE-D3 and 17% for HSE06-D3. In 70 random cases, two searches that were at least as thorough as this one differed by over 0.05 eV in five (by up to 1.2 eV, or about 50%), and in a sixth only one of them found a minimum with the molecule whole. So a lower structure is missed in a few per cent or more. In 25 cases, 1.3 to 2 times the area moved the energy by 0.02 eV on average (1%), and 0.19 at most. In 27 cases on nine crystalline faces, a slab half as thick again moved it by 0.01 eV on average (1%) and 0.08 at most, but on rutile TiO₂(110) the thickness moved it by up to 0.3 eV (12%)."}, "adsorption_energy_eV": {"CCSD(T)-corrected": -0.88, "RPA+rSE": -0.96, "RPA": -0.77, "r²SCAN+rVV10": -1.02, "rev-vdW-DF2": -0.97, "RPBE-D3": -0.99, "HSE06-D3": -1.05, "ωB97M-V": -0.98}, "agreement": "All the methods agree on the sign.", "by_how_much_each_binds_more_than_that_CCSD(T)_value_percent": {"RPA+rSE": 9, "RPA": -12, "r²SCAN+rVV10": 16, "rev-vdW-DF2": 10, "RPBE-D3": 12, "HSE06-D3": 19, "ωB97M-V": 11}, "parts_of_RPA+rSE_eV": {"without_correlation": 0.48, "RPA_correlation": -1.25, "single_excitations": -0.19}, "the_cluster": {"adsorption_energy_on_it_alone_eV": {"r²SCAN+rVV10": -0.69, "ωB97M-V": -0.62, "Hartree–Fock": 0.34, "MP2": -0.6, "RPA": -0.48, "RPA+rSE": -0.65, "CCSD(T)": -0.57}, "the_slab's_CCSD(T)_value_with_r²SCAN+rVV10_in_place_of_RPA+rSE_eV": -0.9, "whole_counterpoise_correction_of_extrapolated_MP2_eV": 0.015, "largest_T1_diagnostic": 0.012, "structure": {"about": "In Å, with z along the outward normal. The cluster's last 14 H are its caps.", "adsorbate": ["Si 0.00 0.00 0.00", "C -0.63 -1.40 -1.05", "H -1.72 -1.45 -0.96", "H -0.40 -1.25 -2.11", "H -0.22 -2.37 -0.75", "C -0.16 -0.41 1.82", "H -1.21 -0.60 2.07", "H 0.18 0.42 2.45", "H 0.41 -1.30 2.08", "C -0.90 1.58 -0.41", "H -0.58 2.43 0.20", "H -1.97 1.45 -0.25", "H -0.75 1.85 -1.46", "C 2.54 -0.94 -0.59", "N 1.71 0.26 -0.42", "C 2.42 1.27 0.36", "H 2.03 -1.67 -1.22", "H 2.79 -1.41 0.37", "H 3.48 -0.67 -1.09", "H 1.80 2.16 0.47", "H 3.34 1.56 -0.16", "H 2.69 0.91 1.36"], "cluster": ["Si -1.41 0.85 -4.59", "Si 2.31 -2.26 -4.53", "O 0.06 0.22 -4.45", "O 2.40 -0.71 -4.08", "O -1.28 2.41 -4.17", "Si -2.09 3.81 -4.07", "Si 1.57 0.69 -4.09", "Si -3.71 -0.94 -3.70", "Si 0.02 -4.11 -3.69", "O -2.43 0.06 -3.61", "O 1.27 -3.09 -3.60", "O 5.55 -1.79 -2.60", "O 1.69 1.49 -2.71", "H 6.46 -1.79 -2.27", "H 1.66 0.96 -1.81", "O -4.04 -1.68 -2.29", "O 5.31 1.53 -2.23", "H -3.78 -2.61 -2.23", "H 5.26 0.57 -2.23", "H -1.89 0.70 -5.99", "H 1.90 -2.44 -5.95", "H 3.67 -2.81 -4.32", "H -1.60 4.74 -5.11", "H -3.52 3.49 -4.29", "H -1.87 4.44 -2.75", "H 2.11 1.58 -5.15", "H -3.50 -1.96 -4.76", "H -4.91 -0.13 -4.03", "H 0.24 -5.14 -4.74", "H -1.20 -3.32 -4.03", "H -0.28 -4.77 -2.40", "H 5.43 -2.21 -3.46", "H 5.39 1.95 -3.08"]}}, "run_times": ["r²SCAN+rVV10 and ωB97M-V on capped clusters or the free adsorbate, in a quadruple-zeta basis, in the DFT code (55 atoms): 9 s on one H200.", "r²SCAN+rVV10 and ωB97M-V on capped clusters or the free adsorbate, in a quadruple-zeta basis, in the DFT code (22 atoms): 6 s on one H100.", "MP2 on capped clusters or the adsorbate, in triple- and quadruple-zeta bases, in the DFT code, 2 runs (22 to 55 atoms): 7 to 139 s each on one H100.", "the RPA on PBEsol's orbitals, for capped clusters or the adsorbate, in triple- and quadruple-zeta bases, in the DFT code (55 atoms): 104 s on one H200.", "the RPA on PBEsol's orbitals, for capped clusters or the adsorbate, in triple- and quadruple-zeta bases, in the DFT code (22 atoms): 8 s on one H100.", "CCSD(T) on capped clusters or the free adsorbate, in a triple-zeta basis, in the DFT code (55 atoms): 40 s on one H100.", "CCSD(T) on capped clusters or the free adsorbate, in a triple-zeta basis, in the DFT code (22 atoms): 9 s on one H200.", "the RPA on PBEsol's orbitals, in the DFT code, 2 runs (112 to 134 atoms): 92 to 93 s each on one H200.", "the RPA on PBEsol's orbitals, for the free adsorbate, in the DFT code (22 atoms): 42 s on one H200."]}